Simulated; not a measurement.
{"formula": "SrSm2Al2O7", "space_group": "I4/mmm", "property": "Bader charges", "method": {"name": "r²SCAN, with Bader's analysis of the density", "program": "our DFT code", "known_error": "In our tests on ten compounds of lanthanides with 4f in the core, our DFT code's charge on the lanthanide was 0.03 to 0.08 e higher than VASP's, and no other element's differed by more."}, "notes": ["Sites are numbered by element in the order of the structure's list, and are given only where an element's atoms differ by 0.05 e or more.", "A Bader charge is not an oxidation state: in a salt it's usually smaller, and in an alloy it also counts how the atoms share the space.", "Our own script averages the atoms' charges, and gives any maximum of the density on a bond between two like atoms of a non-metal or metalloid to those atoms.", "The remaining notes are on the crystal's structure and ground state.", "Sm is calculated as trivalent, with its 4f electrons held in the core, so their moment and levels are left out. Its PAW file is pslibrary's, regenerated with an added f projector that was set by agreement with VASP.", "The gap in r²SCAN is usually too narrow, but the 4f levels that are left out, above all Pr's and Tb's, can really lie inside a wide gap, and make the real one narrower still."], "values": {"mean_charges_e": {"Sr": 1.6, "Sm": 2.15, "Al": 2.59, "O": -1.58}, "charges_of_unlike_sites_e": {"O1": -1.66, "O2": -1.5, "O3": -1.61}, "mean_basin_volumes_Å3": {"Sr": 14.7, "Sm": 14.7, "Al": 3.1, "O": 12.4}}, "structure": {"cell": {"a": 3.71, "c": 19.926}, "sites": [["Sr", "2a", 0, 0, 0], ["Sm", "4e", 0, 0, 0.1811], ["Al", "4e", 0, 0, 0.4065], ["O", "2b", 0, 0, 0.5], ["O", "4e", 0, 0, 0.2973], ["O", "8g", 0, 0.5, 0.103]], "relaxed_in": "r²SCAN", "starting_structure": "a calculated one from the Open Quantum Materials Database"}, "ground_state": {"method": "r²SCAN", "program": "our DFT code", "energy_above_hull_meV_per_atom": 0, "magnetic_order_without_4f_moments": "none"}, "run_times": {"this_property": ["Our DFT code, r²SCAN single point with Bader charges (12 atoms, 288 k-points): 14 s on 4 vCPUs (AMD EPYC)."]}}